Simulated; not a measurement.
{"formula": "C5H11NO", "space_group": "Fdd2", "property": "band gap", "method": {"name": "HSE06, without phonons or spin–orbit coupling, but for the values that name the coupling", "program": "dft", "known_error": "In our tests on crystals of molecules or rare-gas atoms, HSE06's gap was 2 to 4.6 eV narrower than our G₀W₀'s and 3.8 narrower than one measured band gap, though 0.3 above one edge of absorption."}, "values": {"band_gap_eV": 6.17, "gap_type": "direct", "valence_top_at": "Γ", "conduction_bottom_at": "Γ", "least_direct_gap_eV": 6.17, "band_gap_with_spin_orbit_eV": 6.17}, "structure": {"cell": {"a": 18.451, "b": 20.541, "c": 5.866}, "sites": [["C", "16b", 0.0452, 0.1005, 0], ["C", "16b", 0.0747, 0.068, 0.2131], ["C", "16b", 0.0989, 0.3063, 0.0357], ["C", "16b", 0.1072, 0.1171, 0.839], ["C", "16b", 0.1211, 0.0092, 0.1533], ["H", "16b", 0.0095, 0.0655, 0.9107], ["H", "16b", 0.0192, 0.3241, 0.4288], ["H", "16b", 0.0299, 0.0538, 0.3251], ["H", "16b", 0.0427, 0.2365, 0.2038], ["H", "16b", 0.0539, 0.3177, 0.9217], ["H", "16b", 0.0869, 0.4706, 0.5785], ["H", "16b", 0.0858, 0.1381, 0.6815], ["H", "16b", 0.1079, 0.1036, 0.3051], ["H", "16b", 0.108, 0.4038, 0.1703], ["H", "16b", 0.1043, 0.2391, 0.5575], ["H", "16b", 0.1159, 0.0212, 0.696], ["O", "16b", 0.0046, 0.1557, 0.0664], ["N", "16b", 0.0705, 0.2778, 0.2467]], "relaxed_in": "r²SCAN+rVV10", "starting_structure": "a measured one from the Crystallography Open Database"}, "ground_state": {"method": "r²SCAN+rVV10", "program": "dft", "energy_above_hull_meV_per_atom": 107, "band_gap_eV": 5.08, "magnetic_order": "none"}, "notes_on_the_results": {"notes": ["Spin–orbit coupling doesn't change the gap in r²SCAN on this structure, and so is taken not to change HSE06's.", "The remaining notes are on the crystal's structure and ground state.", "Its volume ends 6% smaller than in the measured structure from which it began. The calculation leaves out thermal and zero-point expansion.", "Another structure of this formula, a measured one (COD 4318476) in space group P2_1/c, made of separate C₅H₁₁ON molecules whose atoms are bonded differently, lies 57 meV per atom below the crystal."]}, "run_times": {"this_property": ["HSE06 single point with band energies (72 atoms, 24 k-points, bands at 1 k-point): 32 s on 32 vCPUs (AMD EPYC).", "r²SCAN single point, 2 runs (72 atoms): 9 s (24 k-points) and 17 s (81 k-points) on 16 vCPUs.", "r²SCAN single point with band energies, 2 runs (72 atoms, 24 k-points): 11 s (bands at 4 k-points) and 23 s (bands at 45 k-points) on 16 vCPUs (AMD EPYC).", "r²SCAN+SOC single point with band energies (72 atoms, 24 k-points, with a search for the band edges over many further k-points): 79 s on 16 vCPUs (AMD EPYC).", "Together these used 54 vCPU-minutes.", "Of these, the runs added for a study of the band edges with spin–orbit coupling (methods run: r²SCAN, r²SCAN+SOC) used 37 vCPU-minutes.", "A calculation may also rest on runs that weren't added for it."]}}